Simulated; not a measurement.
{"title": "A matched pair for the selective deposition of HfO₂: Hf(NMe₂)₄, with aniline as the inhibitor, on W(110) and on H-terminated Si₃N₄", "precursor": "Hf(NMe₂)₄ [tetrakis(dimethylamido)hafnium]", "inhibitor": "aniline", "co-reactant": "H₂O [water]", "series": ["Selective deposition: Hf(NMe₂)₄ [tetrakis(dimethylamido)hafnium], after aniline, on two surfaces. The first is bare W(110), and the second is each member in turn"], "method": "Plane-wave PAW DFT, on periodic slabs. Learned potentials quenched any glass and proposed the poses and paths, and r²SCAN+rVV10 refined the lowest, so it gives the structures, bond lengths and charges. The other functionals' energies are single points on those structures, with hybrids only where the slab has a gap. A lower pose or path may exist, and only a few sorts of first reaction were searched. On a layer those were up to three sorts at what is left of the surface, and one attack on the inhibitor.", "known_errors": "Such calculations failed our test of whether they predict a measured selectivity. A kinetic rule, which we fixed beforehand, turned their energies into a call of growth on one surface, on the other, or with no selectivity. It was right for 22 of 50 published cases (44%), where always saying “no selectivity” is right for 25. Of the 25 selective cases it got 6 and had 3 backwards, and it called 9 of the other 25 selective. Where all the functionals agreed it was right for 19 of 38. On 24 further cases it got 11, as does that same guess. This tests the slabs, the energies and that rule together, and says nothing of any one energy's accuracy. The simpler comparisons of rates that are given here weren't tested themselves, and neither they nor the methods' agreement should be read as a forecast of whether or where a film grows. Each surface is one small, ideal patch, which is taken to stay as it is. A rate is that of the most reactive site that was found, however scarce, so a face with few such sites can seem as reactive as one with many. Steps, grain boundaries, dirt, later reactions, the precursor's decomposition in the gas and the growth of nuclei are left out, so a ratio of first steps' rates isn't a film's selectivity. This method's transition states missed our check against measurements: r²SCAN+rVV10 put 18 of 19, mostly of small molecules on silicon and metals, lower against the gas than experiments do, and was off by 0.38 eV on average (76% of their mean size, or 3.7 decades in a rate at 250 °C), and rev-vdW-DF2 by 0.30 eV (59%). A second check judged r²SCAN+rVV10's mean errors by pass marks that we fixed beforehand. Its measurements are mostly of small molecules, and its desorptions mostly of weakly bound ones, near 200 K. The 55 free-energy barriers to desorption from metals were 22% off, mostly too high, which passes, but is no better than guessing one value for all (rev-vdW-DF2 was 30% off, mostly too low, and misses). Without Au and Ag r²SCAN+rVV10's error is 32%, which would miss. The 31 on bare oxides and graphite were 18% off, which passes (rev-vdW-DF2 was 29% off, and misses). The 20 prefactors of desorption were 1.5 decades off, mostly too high, which only just passes, but is no better than guessing one value for all. The 16 free-energy barriers to a first reaction on metals were 26% off, mostly too low, which misses (rev-vdW-DF2 was 26% off, mostly too low, and misses). The 14 free-energy barriers to a layer's decomposition on metals were 51% off, mostly too high, which misses, and is no better than guessing one value for all (rev-vdW-DF2 was 50% off, and misses). The worst was four times too high, in a perfect layer that left its fragments no free site, and 3 more layers gave no value. The 10 chances that a precursor reacts at a collision were 4.2 decades off, too high in 8, which misses, and is no better than guessing one value for all (rev-vdW-DF2 was 4.0 decades off, too high in 8, and misses). About half of those references are our estimates from the dose that saturates a face, whereas the calculation is for its best site. The 12 chances that H₂ or CH₄ reacts at a collision with a metal were 1.6 decades off, too high in 12, which passes (rev-vdW-DF2 was 1.0 decades off, too high in 10, and passes). The 43 full layers' densities were 27% off, which misses. On metals the outcome was right for 42 of 43 molecules that react on heating, and 18 of 27 that leave whole, which misses. Another 5 of its slowest cases hadn't ended. No rate was checked for a precursor of Mo, Ru or Hf, on a native oxide, or for any precursor on a layer.", "definitions": "Energies are electronic ones, in eV, with no zero-point term. A binding energy, a top and a reaction energy count from the surface and the molecule apart, and are negative where they lie lower. A reaction's top is its highest saddle, or what stands in for one, and its products may lie higher still. Its barrier is that top above the whole molecule's bound state, as it's given. No barrier was searched between that state and the gas or a path's start, so the desorption barrier is taken as the binding's size. A reaction's values are those of the site where its path was followed, and its product may lie lower at another. A table of the fastest reaction's rates takes each method's own fastest at each temperature. But on a layer each reaction's way in from the gas was followed too, and gives the top where it's the harder step. A layer's loss counts from the intact layer, with any co-reactant apart. It's that of one of the better-held molecules, so a weaker one may go sooner, and the last ones later. A method that has no value for it is given r²SCAN+rVV10's in the fates. Those and the uptakes are a freshly dosed layer's, before any co-reactant. A star marks what is bound to the surface, and ·H a molecule or ligand that has taken up a hydrogen.", "rates": {"about": "Rates are by transition-state theory, from each named method's energies on r²SCAN+rVV10's structures, with a value for each temperature. The spread is the range of the methods' logarithms. rev-vdW-DF2 and optB88-vdW are close kin, so their agreement shows little. Gases are ideal, with their translation, rigid rotation, symmetry number and spin. Calculated vibrations are r²SCAN+rVV10's harmonic ones, of the whole molecule and of the surface's light atoms that it engages. A small imaginary one counts as real, and any under 50 cm⁻¹ is raised to that. Estimated vibrations come from a rule of ours, which turns a gas's rigid motions into soft vibrations and is fitted to calculated ones, so their prefactors are only typical ones. On 919 calculated states, most of them outside that fit, it misses the free energy's thermal part by 12% on average (about 13-fold in a rate at 280 °C), and by far more with bulky ligands, so it's shifted to match a like calculated state where there is one. For a bulky precursor that is bonded or reacting on an insulator's layer, that shift instead comes from fits of ours to how tightly its structure is held, made on about 4,000 calculated states. With each face left out in turn, they miss those states' thermal part by 5% on average (about threefold in a rate at 250 °C). They're less sure in the most crowded states, and at a top that is no saddle. On a conductor's layer the same fits are used, and are less sure, since they were made on insulators. They're corrected there by half of their mean miss on the clean face, for that precursor or else for others. Every site is taken to cover 0.2 nm², to match the calculated one, to ignore its neighbours and to trap each molecule that strikes it while it's empty. Desorption follows from that by detailed balance. “At once” marks a constant over kT/h, about 10¹³ s⁻¹, where this theory fails and no spread is given. A reaction's rate is how fast an unreacted site is converted for good, if that were its only reaction. A product can fall back until its by-product leaves, or until a further step uses it up, which is assumed to take a second. Only the time that a site spends unreacted is counted, so a rate can exceed that step's. A layer's group that leaves as a molecule counts as lost only once it's in the gas. An H atom that splits off an arriving molecule on a metal is assumed not to return. The rate includes the wait for a molecule, so it can't exceed the collisions, and methods that all reach that limit may still differ on the barrier. Tunnelling, other conformers and a weakly bound molecule's free gliding are left out, so the spread isn't the whole error. These are single steps on an ideal face, and not rates of growth.", "celsius": [150, 250, 350], "pressures_Pa": {"precursor": 10, "inhibitor": 100, "co-reactant": 100}}, "surfaces": {"W(110)": {"is": "bare W(110)", "work_function_eV": {"r²SCAN+rVV10": 4.99}}, "H-terminated Si₃N₄": {"is": "β-Si₃N₄(0001) with 6.0 Si–H and 6.0 NH per nm²", "note": "The crystal's own narrow channels run straight through the slab, to its held back.", "slab's_band_edges_from_the_vacuum_eV": {"r²SCAN+rVV10": {"highest_filled": -5.17, "lowest_empty": -0.59}, "HSE06-D3(BJ)": {"highest_filled": -5.73, "lowest_empty": -0.74}}}}, "precursor_on_the_clean_surfaces": {"W(110)": {"cell": "1.13 nm², 64 atoms before the gas, 3×3 k-points and 510 eV", "whole_molecule": {"held_by": "3 bonds between its Hf and the face's W and 3 bonds between its N and the face's W", "shortest_distances_Å": {"its Hf to the face's W": 2.97, "its N to the face's W": 2.3}, "its_most_stretched_bond": "Hf–N, by 7%", "bader_charge_of_the_bound_molecule_e": -0.37, "binding_energy_eV": {"r²SCAN+rVV10": -4.02, "rev-vdW-DF2": -3.41, "optB88-vdW": -3.36, "spread": "0.66 eV (16%)"}, "vibrations": "calculated", "desorption": {"log10_prefactor_per_second_at_250_C": 23.8, "log10_rate_constant_per_second": {"r²SCAN+rVV10": [-23.7, -14.6, -8.5], "rev-vdW-DF2": [-16.6, -8.8, -3.6], "optB88-vdW": [-15.9, -8.3, -3.2], "spread": [7.8, 6.3, 5.3]}}}, "fastest_reaction_by_r²SCAN+rVV10_at_250_C": {"equation": "Hf(NMe₂)₄ → C₈H₂₃HfN₄* + H*, by C–H scission", "sort": "scission of one of its C–H bonds", "lengths_at_its_top_Å": {"C–H, parting": 1.48}, "bader_charge_of_the_gas's_atoms_at_its_end_e": -1.24, "barrier_eV": {"r²SCAN+rVV10": 0.4, "rev-vdW-DF2": 0.37, "optB88-vdW": 0.44, "spread": "0.07 eV (18%)"}, "top_eV": {"r²SCAN+rVV10": -3.62, "rev-vdW-DF2": -3.04, "optB88-vdW": -2.92, "spread": "0.70 eV (19%)"}, "reaction_energy_eV": {"r²SCAN+rVV10": -4.89, "rev-vdW-DF2": -4.13, "optB88-vdW": -3.96, "spread": "0.93 eV (19%)"}, "vibrations": "calculated", "log10_prefactor_per_second_at_250_C": 13.2}, "log10_rate_of_the_fastest_reaction_per_site_per_second": {"r²SCAN+rVV10": [4.1, 4.1, 4.0], "rev-vdW-DF2": [4.1, 4.1, 4.0], "optB88-vdW": [4.1, 4.1, 4.0], "spread": [0.0, 0.0, 0.0]}, "other_reactions": [{"equation": "Hf(NMe₂)₄ → Hf(NMe₂)₃* + NMe₂*", "doubts": ["Some of these results are doubtful; see the notes after them."], "r²SCAN+rVV10": {"top_eV": -3.58, "reaction_energy_eV": -4.24}, "notes_on_the_results": {"doubts": ["At 250 °C its product mostly falls back.", "One of its bonds parts where no saddle was located, so its saddle is that of another stage."]}}]}, "H-terminated Si₃N₄": {"cell": "1.50 nm², 141 atoms before the gas, 1×1 k-points and 510 eV", "whole_molecule": {"held_by": "no bond or hydrogen bond, going by distances", "shortest_distances_Å": {"its Hf to the face's N": 3.13}, "bader_charge_of_the_bound_molecule_e": 0.01, "binding_energy_eV": {"r²SCAN+rVV10": -0.84, "rev-vdW-DF2": -0.65, "optB88-vdW": -0.96, "HSE06-D3(BJ)": -0.99, "ωB97M-V": -1.02, "spread": "0.37 eV (44%)"}, "vibrations": "calculated", "desorption": {"log10_rate_constant_per_second": {"r²SCAN+rVV10": [12.2, "at once", "at once"], "rev-vdW-DF2": ["at once", "at once", "at once"], "optB88-vdW": [10.6, 12.6, "at once"], "HSE06-D3(BJ)": [10.3, 12.4, "at once"], "ωB97M-V": [9.9, 12.0, "at once"]}}}, "fastest_reaction_by_r²SCAN+rVV10_at_250_C": {"equation": "N–H* + Hf(NMe₂)₄ → N–Hf(NMe₂)₃* + HNMe₂", "sort": "exchange of its NMe₂ with the face's N–H", "lengths_at_its_top_Å": {"N–H, parting": 2.48, "H–N, forming": 1.02, "Hf–N, forming": 2.46}, "barrier_eV": {"r²SCAN+rVV10": 0.97, "rev-vdW-DF2": 0.99, "optB88-vdW": 1.04, "HSE06-D3(BJ)": 0.92, "ωB97M-V": 0.9, "spread": "0.14 eV (14%)"}, "top_eV": {"r²SCAN+rVV10": 0.14, "rev-vdW-DF2": 0.34, "optB88-vdW": 0.07, "HSE06-D3(BJ)": -0.07, "ωB97M-V": -0.13, "spread": "0.47 eV (336%)"}, "reaction_energy_with_the_by_product_in_the_gas_eV": {"r²SCAN+rVV10": -0.3, "rev-vdW-DF2": -0.13, "optB88-vdW": -0.32, "HSE06-D3(BJ)": -0.55, "ωB97M-V": -0.45, "spread": "0.42 eV (140%)"}, "the_same_with_the_product_settled_to_a_lower_form_which_the_rates_do_not_use_eV": {"r²SCAN+rVV10": -0.64, "rev-vdW-DF2": -0.47, "optB88-vdW": -0.67, "HSE06-D3(BJ)": -0.86, "ωB97M-V": -0.83, "spread": "0.39 eV (61%)"}, "desorption_barrier_of_the_by_product_eV": "The products lie under 0.1 eV higher apart than where the path ended, which may be a strained state.", "vibrations": "calculated", "log10_prefactor_per_second_at_250_C": 10.0}, "log10_rate_of_the_fastest_reaction_per_site_per_second": {"r²SCAN+rVV10": [-10.7, -10.0, -9.5], "rev-vdW-DF2": [-13.0, -11.9, -11.1], "optB88-vdW": [-9.9, -9.4, -9.0], "HSE06-D3(BJ)": [-8.2, -8.0, -7.8], "ωB97M-V": [-7.5, -7.4, -7.4], "spread": [5.5, 4.5, 3.7]}, "other_reactions": [{"equation": "Si–H* + Hf(NMe₂)₄ → Si–NMe₂* + HfH(NMe₂)₃", "r²SCAN+rVV10": {"top_eV": 0.46, "reaction_energy_with_the_by_product_in_the_gas_eV": 0.26}}]}}, "inhibitor_on_the_clean_surfaces": {"W(110)": {"cell": "1.13 nm², 64 atoms before the gas, 3×3 k-points and 510 eV", "whole_molecule": {"held_by": "10 bonds between its C and the face's W and 1 bond between its N and the face's W", "shortest_distances_Å": {"its C to the face's W": 2.19, "its N to the face's W": 2.28}, "its_most_stretched_bond": "C–C, by 6%", "bader_charge_of_the_bound_molecule_e": -1.12, "binding_energy_eV": {"r²SCAN+rVV10": -3.68, "rev-vdW-DF2": -3.2, "optB88-vdW": -2.91, "spread": "0.77 eV (21%)"}, "vibrations": "calculated", "desorption": {"log10_prefactor_per_second_at_250_C": 19.5, "log10_rate_constant_per_second": {"r²SCAN+rVV10": [-24.6, -16.1, -10.4], "rev-vdW-DF2": [-18.8, -11.5, -6.5], "optB88-vdW": [-15.3, -8.7, -4.2], "spread": [9.3, 7.4, 6.2]}}}, "fastest_reaction_by_r²SCAN+rVV10_at_250_C": {"equation": "aniline → NHPh* + H*, by N–H scission", "doubts": ["Some of these results are doubtful; see the notes after them."], "sort": "scission of its N–H bond", "lengths_at_its_top_Å": {"N–H, parting": 1.38}, "bader_charge_of_the_gas's_atoms_at_its_end_e": -1.82, "barrier_eV": {"r²SCAN+rVV10": 0.92, "rev-vdW-DF2": 0.89, "optB88-vdW": 0.91, "spread": "0.03 eV (3%)"}, "top_eV": {"r²SCAN+rVV10": -2.77, "rev-vdW-DF2": -2.31, "optB88-vdW": -2.0, "spread": "0.77 eV (28%)"}, "reaction_energy_eV": {"r²SCAN+rVV10": -3.94, "rev-vdW-DF2": -3.4, "optB88-vdW": -3.14, "spread": "0.80 eV (20%)"}, "vibrations": "calculated", "log10_prefactor_per_second_at_250_C": 13.5, "notes_on_the_results": {"doubts": ["By r²SCAN+rVV10 at 250 °C its H could return within a second, so its rate holds only if that H is carried off.", "Its reaction energy is that of a lower form of the product, to which no way was calculated."]}}, "log10_rate_of_the_fastest_reaction_per_site_per_second": {"r²SCAN+rVV10": [4.4, 5.3, 5.3], "rev-vdW-DF2": [4.8, 5.3, 5.3], "optB88-vdW": [4.5, 5.3, 5.3], "spread": [0.4, 0.0, 0.0]}, "other_reactions": [{"equation": "aniline → C₆H₆N* + H*, by C–H scission", "r²SCAN+rVV10": {"top_eV": -2.75, "reaction_energy_eV": -3.82}}]}, "H-terminated Si₃N₄": {"cell": "1.50 nm², 141 atoms before the gas, 1×1 k-points and 510 eV", "whole_molecule": {"held_by": "1 hydrogen bond between its N and the face's H", "shortest_distances_Å": {"its N to the face's H": 2.13}, "bader_charge_of_the_bound_molecule_e": 0.04, "binding_energy_eV": {"r²SCAN+rVV10": -0.63, "rev-vdW-DF2": -0.6, "optB88-vdW": -0.75, "HSE06-D3(BJ)": -0.75, "ωB97M-V": -0.71, "spread": "0.15 eV (24%)"}, "vibrations": "calculated", "desorption": {"log10_prefactor_per_second_at_250_C": 16.9, "log10_rate_constant_per_second": {"r²SCAN+rVV10": [10.7, 11.9, 12.7], "rev-vdW-DF2": [11.1, 12.3, 13.0], "optB88-vdW": [9.3, 10.8, 11.8], "HSE06-D3(BJ)": [9.3, 10.8, 11.7], "ωB97M-V": [9.8, 11.2, 12.1], "spread": [1.8, 1.5, 1.3]}}}, "fastest_reaction_by_r²SCAN+rVV10_at_250_C": {"equation": "Si–H* + aniline → Si–NHPh* + H₂", "sort": "coupling of its N–H with the face's Si–H, which frees H₂", "lengths_at_its_top_Å": {"Si–H, parting": 1.79, "N–H, parting": 1.26, "H–H, forming": 1.02, "N–Si, forming": 1.96}, "barrier_eV": {"r²SCAN+rVV10": 2.32, "rev-vdW-DF2": 2.28, "optB88-vdW": 2.39, "HSE06-D3(BJ)": 2.38, "ωB97M-V": 2.51, "spread": "0.23 eV (10%)"}, "top_eV": {"r²SCAN+rVV10": 1.69, "rev-vdW-DF2": 1.68, "optB88-vdW": 1.64, "HSE06-D3(BJ)": 1.63, "ωB97M-V": 1.8, "spread": "0.17 eV (10%)"}, "reaction_energy_with_the_by_product_in_the_gas_eV": {"r²SCAN+rVV10": -0.64, "rev-vdW-DF2": -0.59, "optB88-vdW": -0.7, "HSE06-D3(BJ)": -0.67, "ωB97M-V": -0.68, "spread": "0.11 eV (17%)"}, "the_same_with_the_product_settled_to_a_lower_form_which_the_rates_do_not_use_eV": {"r²SCAN+rVV10": -0.75, "rev-vdW-DF2": -0.68, "optB88-vdW": -0.81, "HSE06-D3(BJ)": -0.79, "ωB97M-V": -0.79, "spread": "0.13 eV (17%)"}, "desorption_barrier_of_the_by_product_eV": {"r²SCAN+rVV10": 0.09, "rev-vdW-DF2": 0.09, "optB88-vdW": 0.12, "HSE06-D3(BJ)": 0.11, "ωB97M-V": 0.11, "spread": "0.03 eV"}, "vibrations": "calculated", "log10_prefactor_per_second_at_250_C": 12.2}, "log10_rate_of_the_fastest_reaction_per_site_per_second": {"r²SCAN+rVV10": [-19.2, -15.5, -12.9], "rev-vdW-DF2": [-19.1, -15.3, -12.8], "optB88-vdW": [-18.5, -14.9, -12.5], "HSE06-D3(BJ)": [-18.5, -14.9, -12.4], "ωB97M-V": [-20.5, -16.6, -13.8], "spread": [2.0, 1.7, 1.4]}, "other_reactions": [{"equation": "aniline → NHPh* + H*, by N–H scission, opening one of the face's Si–N bonds", "r²SCAN+rVV10": {"top_eV": 1.36, "reaction_energy_eV": 1.08}, "notes_on_the_results": {"doubts": ["At 250 °C its product mostly falls back."]}}]}}, "inhibitor_layers": {"W(110)": {"form": "a layer of C₆H₆N from aniline, held by N–W and C–W bonds (aniline → C₆H₆N* + ½ H₂)", "molecules_in_the_cell": 4, "molecules_per_nm2": 2.7, "height_Å": 3.5, "bonds_to_the_face": {"N–W": {"for_each_molecule": 2.0, "mean_Å": 2.21}, "C–W": {"for_each_molecule": 6.0, "mean_Å": 2.4}}, "share_of_the_face_hidden_from_above": 0.9, "widest_opening_from_above_Å": 1.9, "widest_opening_with_one_missing_Å": 4.2, "energy_of_adding_the_first_eV": {"r²SCAN+rVV10": -3.16, "rev-vdW-DF2": -2.84, "optB88-vdW": -2.62, "spread": "0.54 eV (17%)"}, "loss_by_H₂O": {"equation": "C₆H₆N* + H₂O → aniline + OH*", "doubts": ["Some of these results are doubtful; see the notes after them."], "note": "In r²SCAN+rVV10 its top is crossed far faster than this, and the rate is set by the escape of what leaves.", "vibrations": "calculated", "notes_on_the_results": {"doubts": ["The layer is crowded, in that its weakest molecule gains 1.6 eV less than a lone one in r²SCAN+rVV10. Any one molecule's loss can relieve that, so a fast loss may only thin the layer."]}}}, "H-terminated Si₃N₄": {"no_layer": "No layer was built, since by r²SCAN+rVV10 the whole molecule leaves within a second even at 100 °C, and no reaction that was found would leave a lasting product within an hour at 1 kPa and up to 400 °C."}}, "precursor_on_a_full_layer": {"W(110)": {"cell": "1.48 nm², with 136 atoms in the slab and its layer, 2×2 k-points and a cutoff of 510 eV", "whole_molecule": {"held_by": "no bond or hydrogen bond, going by distances", "shortest_distances_Å": {"its H to an inhibitor's H": 2.1}, "height_of_its_Hf_above_the_undisturbed_layer's_highest_heavy_atom_Å": 1.7, "bader_charge_of_the_bound_molecule_e": -0.01, "binding_energy_eV": {"r²SCAN+rVV10": -0.97, "rev-vdW-DF2": -0.82, "optB88-vdW": -1.12, "spread": "0.30 eV (31%)"}, "vibrations": "estimated", "desorption": {"log10_prefactor_per_second_at_250_C": 19.1, "log10_rate_constant_per_second": {"r²SCAN+rVV10": [8.8, 10.8, 12.1], "rev-vdW-DF2": [10.6, 12.3, "at once"], "optB88-vdW": [7.1, 9.4, 11.0], "spread": [3.5, 2.9, null]}}}, "fastest_reaction_by_r²SCAN+rVV10_at_250_C": {"equation": "Hf(NMe₂)₄ → C₈H₂₃HfN₄* + H*, by C–H scission", "doubts": ["Some of these results are doubtful; see the notes after them."], "sort": "scission of one of its C–H bonds", "lengths_at_its_top_Å": {"C–H, parting": 1.63}, "barrier_eV": {"r²SCAN+rVV10": 1.0, "rev-vdW-DF2": 1.15, "optB88-vdW": 1.25, "spread": "0.25 eV (25%)"}, "top_eV": {"r²SCAN+rVV10": 0.03, "rev-vdW-DF2": 0.33, "optB88-vdW": 0.13, "spread": "0.30 eV"}, "reaction_energy_eV": {"r²SCAN+rVV10": -0.86, "rev-vdW-DF2": -0.47, "optB88-vdW": -0.64, "spread": "0.39 eV (45%)"}, "vibrations": "estimated", "log10_prefactor_per_second_at_250_C": 11.6, "notes_on_the_results": {"doubts": ["By r²SCAN+rVV10 at 250 °C its H could return within a second, so its rate holds only if that H is carried off.", "Its saddle wasn't followed down to the reactants and the products.", "The search moved inhibitors by up to 1.9 Å across the face, and the energies include that. No barrier to those moves was calculated, so the layer may block more than this shows."]}}, "log10_rate_of_the_fastest_reaction_per_site_per_second": {"r²SCAN+rVV10": [-2.8, -3.0, -3.0], "rev-vdW-DF2": [-6.4, -5.9, -5.5], "optB88-vdW": [-4.0, -4.0, -3.9], "spread": [3.6, 2.9, 2.5]}, "other_reactions": [{"equation": "Hf(NMe₂)₄ → Hf(NMe₂)₃* + NMe₂*", "doubts": ["Some of these results are doubtful; see the notes after them."], "r²SCAN+rVV10": {"top_eV": 0.53, "reaction_energy_eV": -0.54}, "notes_on_the_results": {"doubts": ["At 250 °C its product mostly falls back.", "The search moved inhibitors by up to 2.3 Å across the face, and the energies include that. No barrier to those moves was calculated, so the layer may block more than this shows."]}}, {"equation": "[C₆H₅N]H* + Hf(NMe₂)₄ → [C₆H₅N]Hf(NMe₂)₃* + HNMe₂, where the inhibitor's group is in square brackets", "r²SCAN+rVV10": {"reaction_energy_with_the_by_product_in_the_gas_eV": -0.62}}]}}, "precursor_on_a_layer_with_one_molecule_missing": {"W(110)": {"cell": "1.48 nm², with 123 atoms in the slab and its layer, 2×2 k-points and a cutoff of 510 eV", "whole_molecule": {"held_by": "hydrogen bonding of its N to an inhibitor's H", "shortest_distances_Å": {"its N to an inhibitor's H": 2.35}, "height_of_its_Hf_above_the_undisturbed_layer's_highest_heavy_atom_Å": 2.6, "bader_charge_of_the_bound_molecule_e": -0.05, "binding_energy_eV": {"r²SCAN+rVV10": -1.08, "rev-vdW-DF2": -0.88, "optB88-vdW": -1.17, "spread": "0.29 eV (27%)"}, "vibrations": "estimated", "desorption": {"log10_prefactor_per_second_at_250_C": 19.1, "log10_rate_constant_per_second": {"r²SCAN+rVV10": [7.6, 9.8, 11.3], "rev-vdW-DF2": [10.0, 11.7, 12.9], "optB88-vdW": [6.4, 8.9, 10.5], "spread": [3.6, 2.8, 2.4]}}}, "fastest_reaction_by_r²SCAN+rVV10_at_250_C": {"equation": "[C₆H₅N]H* + Hf(NMe₂)₄ → [C₆H₅N]Hf(NMe₂)₃* + HNMe₂, where the inhibitor's group is in square brackets", "sort": "an attack at the inhibitor's own N–H", "lengths_at_its_top_Å": {"N–H, parting": 1.43, "H–N, forming": 1.23, "Hf–N, forming": 3.92}, "barrier_eV": {"r²SCAN+rVV10": 0.61, "rev-vdW-DF2": 0.56, "optB88-vdW": 0.63, "spread": "0.07 eV (11%)"}, "top_eV": {"r²SCAN+rVV10": -0.47, "rev-vdW-DF2": -0.31, "optB88-vdW": -0.54, "spread": "0.23 eV (49%)"}, "reaction_energy_with_the_by_product_in_the_gas_eV": {"r²SCAN+rVV10": -1.25, "rev-vdW-DF2": -0.98, "optB88-vdW": -1.15, "spread": "0.27 eV (22%)"}, "desorption_barrier_of_the_by_product_eV": "The products lie under 0.1 eV higher apart than where the path ended, which may be a strained state.", "vibrations": "estimated", "log10_prefactor_per_second_at_250_C": 11.6}, "log10_rate_of_the_fastest_reaction_per_site_per_second": {"r²SCAN+rVV10": [2.6, 1.4, 0.6], "rev-vdW-DF2": [0.8, -0.1, -0.6], "optB88-vdW": [3.4, 2.1, 1.2], "spread": [2.6, 2.2, 1.8]}, "other_reactions": [{"equation": "Hf(NMe₂)₄ → C₈H₂₃HfN₄* + H*, by C–H scission", "r²SCAN+rVV10": {"top_eV": -0.4, "reaction_energy_eV": -1.73}}]}}, "comparison": {"about": "These are calculated steps on ideal slabs, and no forecast of whether or where a film grows, even where the methods agree. A rule that we built on such steps called 22 of 50 published cases of selective deposition rightly (44%), where always saying “no selectivity” gets 25. What follows comes from the same states as the rates above. The precursor's uptake is how often an empty site gains it for at least a second. Where the bound molecule stays that long, every collision is assumed to count, less any that a calculated saddle before that state turns back. Otherwise it's the collisions times the chance of its likeliest reaction that leaves its central atom there. It has a range where a product can fall back or carry that atom off, or where the whole molecule, if it ignored its neighbours, would fill most sites but leaves within a second, as the further step that uses that state up takes a second or no time. Where r²SCAN+rVV10 has a by-product leave within that second, its calculated exit is the further step, and gives no range. By our own criterion the inhibitor stays where a lone molecule takes the layer's form within 100 s at 100 Pa, and then can't return to the gas within a second. A form that loses an H to a metal, or an acidic one to a bare metallic nitride's N or a metal's adsorbed O (whose hop to the metal is assumed), stays instead unless it's over 0.2 eV uphill in free energy, with that H adsorbed or gone as H₂ at 0.1 Pa, and always where we lack the H's energy. The layer is then taken to be complete, unless heat removes one of its molecules, or takes one over the top of a scission on a metal (other than a β hydrogen's), within a second, which may only thin it, and the precursor then has no rate. Nor has it where a form that wouldn't last crosses such a top, or loses one of two fragments other than H, sooner than it returns to the gas. Otherwise, where no form stays the surface is taken to be clean, though a few molecules may still break there, and where only another form does, whose layer wasn't calculated, the precursor has no rate. A layer is full by our own cut-off on what a further molecule gains, and a missing molecule's site is as it was before the inhibitor came. Further bonds, cross-links and reactions of a molecule's leftover ligands are left out, and only a few sorts of loss were searched. A form that has given off a by-product is assumed not to return, though on a hydroxylated oxide it might, by taking a neighbouring OH's proton.", "the_inhibitor's_fate": {"W(110)": {"note": "These leave out its decomposition, which has no calculated rate.", "r²SCAN+rVV10": ["stays unless it decomposes", "stays unless it decomposes", "stays unless it decomposes"], "rev-vdW-DF2": ["stays unless it decomposes", "stays unless it decomposes", "stays unless it decomposes"], "optB88-vdW": ["stays unless it decomposes", "stays unless it decomposes", "stays unless it decomposes"]}, "H-terminated Si₃N₄": {"r²SCAN+rVV10": ["reacts too slowly to stay", "reacts too slowly to stay", "reacts too slowly to stay"], "rev-vdW-DF2": ["reacts too slowly to stay", "reacts too slowly to stay", "reacts too slowly to stay"], "optB88-vdW": ["reacts too slowly to stay", "reacts too slowly to stay", "reacts too slowly to stay"], "HSE06-D3(BJ)": ["reacts too slowly to stay", "reacts too slowly to stay", "reacts too slowly to stay"], "ωB97M-V": ["reacts too slowly to stay", "reacts too slowly to stay", "reacts too slowly to stay"]}}, "log10_of_the_precursor's_uptake_on_W(110)_over_that_on_H-terminated Si₃N₄": {"without the inhibitor": {"r²SCAN+rVV10": [14.8, 14.1, 13.5], "rev-vdW-DF2": [17.2, 16.0, 15.2], "optB88-vdW": [14.0, 13.5, 13.0], "spread": [3.2, 2.5, 2.2]}}, "at_250_C": {"the inhibitor": "By r²SCAN+rVV10, on W(110) the inhibitor stays unless it decomposes, and on H-terminated Si₃N₄ it reacts too slowly to stay. On W(110) no rate is given for the layer's loss by heat.", "without the inhibitor": "By r²SCAN+rVV10, on W(110) the precursor binds by 4.0 eV and stays, and is assumed to be taken up at every collision, which is an upper limit, as any barrier on its way in is left out. On H-terminated Si₃N₄ the precursor is taken up by reacting (N–H* + Hf(NMe₂)₄ → N–Hf(NMe₂)₃* + HNMe₂), at about 10^-10 s⁻¹. Its calculated uptake is at least tenfold faster on W(110) by all 3 methods."}}, "run_times": {"about": "Measured hours of all the calculations that this pair draws on, most of which other records share. A card is a GPU.", "programs": ["dft", "dft", "PET-MAD-S 1.6.0", "simple-dftd3 1.7"], "r²SCAN+rVV10": {"core_hours": 1287.08}, "rev-vdW-DF2": {"core_hours": 139.87}, "optB88-vdW": {"core_hours": 153.96}, "HSE06-D3(BJ)": {"core_hours": 39.95}, "ωB97M-V": {"core_hours": 122.97, "card_hours": 0.01}, "searches, and other runs": {"core_hours": 527.77, "card_hours": 0.37}}}